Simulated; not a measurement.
{"material": "amorphous Hf₀.₈Al₀.₂O₁.₁₆N₀.₅ on GaN", "family": "amorphous insulators on GaN and silicon carbide", "design": {"channel": "GaN", "host": "Hf", "guest": "Al", "share": 0.2, "nitrogen": 0.3}, "what": "one periodic stack of amorphous Hf₀.₈Al₀.₂O₁.₁₆N₀.₅ and GaN(0001), with two interfaces", "formula": "Al8Ga120Hf32H18N142O52", "method": "Quenched from the melt with the learned potential PET-MAD, and partly relaxed in r²SCAN with the channel's inner planes held. The barriers use this stack's line-up, HSE06 edges for the channel, and dielectric-dependent PBE0 edges for the vibrating glass. The channel is two mirrored halves, whose backs are capped with hydrogen and face each other across a gap.", "check_against_measurements": {"summary": "Barriers for holes were compared with 18 photoemission values from three groups, mostly of simple oxides on GaN. A change of insulator within one group's values was 0.63 eV off, against 1.03 eV for predicting no change, but among the metal oxides alone it was hardly better than predicting no change. Barriers for electrons failed the same check (1.6 eV off, no better than no change), and oxynitrides, the interface's own dipole and the other properties are unchecked.", "properties": {"barrier for holes": {"bar": "missed, with an error in a change of 0.63 eV, where 0.5 was allowed and predicting no change gives 1.03", "least_change_taken_as_resolved": "0.65 eV"}}, "failed": {"barrier for electrons": "an error in a change of 1.63 eV, against a bar of 0.50 and 1.60 for predicting no change"}}, "known_limit": "Against 12 measured cases on GaN and SiC, ten of this method's conduction edges were within about 0.8 eV, as often high as low. MgO's was about 3 eV too low, and that of an oxide of Al and Ti 1.5 eV too high. So a change in the barrier for electrons between insulators was no better than predicting none.", "caveats": ["By our own rule, a cell is partly crystallised if its cations' strongest Bragg peak is over half a perfect crystal's. Glassy ones have 0.15 to 0.4 of it, and some lie between.", "The hybrid's gaps of these glasses can miss those of real films by about 2 eV either way. Silica's is 9.9 eV against a measured 8.9 (Afanas'ev and Stesmans, 2000), and MgO's barriers on GaN are 2.3 eV for holes and 0.1 for electrons, against a measured 1.2 and 2.8 (Supardan and colleagues, 2019)."], "against_photoemission": "This very pair wasn't compared. In the check's HfO₂ on GaN, the barrier for holes is 0.31 eV above the median of 2 series of measurements (whose values span 1.3 eV). Nitrogen moves the valence edge, and this design may miss by another amount.", "quench_ps": 13.8, "partly_crystallised": false, "strongest_bragg_peak_of_the_cations": 0.296, "barriers_ev": {"electrons": 1.159, "holes": 0.012}, "r2scan_gap_at_one_k_point_ev": 2.112, "largest_force_left_ev_angstrom": 0.069, "structure_from_learned_potential": {"lattice_angstrom": [[9.567, 5.524, 0.0], [-9.567, 5.524, 0.0], [0.0, 0.0, 44.682]], "sites_fractional": [["Ga", 0.0013, 0.502, 0.627], ["Ga", 0.1666, 0.8318, 0.6276], ["Ga", 0.9988, 0.9972, 0.628], ["Ga", 0.1708, 0.3385, 0.6272], ["Ga", 0.3364, 0.6687, 0.6303], ["Ga", 0.3356, 0.1688, 0.6266], ["Ga", 0.5016, 0.5022, 0.6277], ["Ga", 0.6672, 0.8338, 0.6286], ["Ga", 0.5028, 0.9996, 0.6287], ["Ga", 0.6664, 0.3309, 0.6286], ["Ga", 0.8271, 0.6618, 0.6268], ["Ga", 0.8323, 0.167, 0.628], ["N", 0.1697, 0.6678, 0.6138], ["N", 0.3333, 0.9995, 0.614], ["N", 0.1663, 0.1671, 0.6143], ["N", 0.3359, 0.5031, 0.614], ["N", 0.499, 0.8329, 0.6135], ["N", 0.5019, 0.3357, 0.6136], ["N", 0.665, 0.6662, 0.6126], ["N", 0.835, 0.0006, 0.6137], ["N", 0.6664, 0.1662, 0.6131], ["N", 0.8325, 0.4975, 0.6132], ["N", 0.9985, 0.8307, 0.6148], ["N", 0.0021, 0.3351, 0.6138], ["Ga", 0.1678, 0.6669, 0.57], ["Ga", 0.3339, 0.9997, 0.57], ["Ga", 0.1665, 0.1667, 0.5699], ["Ga", 0.3341, 0.5012, 0.57], ["Ga", 0.4997, 0.8331, 0.5702], ["Ga", 0.501, 0.3342, 0.5698], ["Ga", 0.6661, 0.6668, 0.5695], ["Ga", 0.833, 0.9998, 0.57], ["Ga", 0.6664, 0.1665, 0.5698], ["Ga", 0.833, 0.4993, 0.5697], ["Ga", 0.9998, 0.833, 0.57], ["Ga", 1.0, 0.3334, 0.5698], ["N", 0.0, 0.5, 0.5555], ["N", 0.1667, 0.8333, 0.5555], ["N", 0.0, 0.0, 0.5555], ["N", 0.1667, 0.3333, 0.5555], ["N", 0.3333, 0.6667, 0.5555], ["N", 0.3333, 0.1667, 0.5555], ["N", 0.5, 0.5, 0.5555], ["N", 0.6667, 0.8333, 0.5555], ["N", 0.5, 0.0, 0.5555], ["N", 0.6667, 0.3333, 0.5555], ["N", 0.8333, 0.6667, 0.5555], ["N", 0.8333, 0.1667, 0.5555], ["Ga", 0.0, 0.5, 0.5117], ["Ga", 0.1667, 0.8333, 0.5117], ["Ga", 0.0, 0.0, 0.5117], ["Ga", 0.1667, 0.3333, 0.5117], ["Ga", 0.3333, 0.6667, 0.5117], ["Ga", 0.3333, 0.1667, 0.5117], ["Ga", 0.5, 0.5, 0.5117], ["Ga", 0.6667, 0.8333, 0.5117], ["Ga", 0.5, 0.0, 0.5117], ["Ga", 0.6667, 0.3333, 0.5117], ["Ga", 0.8333, 0.6667, 0.5117], ["Ga", 0.8333, 0.1667, 0.5117], ["N", 0.1667, 0.6667, 0.4974], ["N", 0.3333, 1.0, 0.4974], ["N", 0.1667, 0.1667, 0.4974], ["N", 0.3333, 0.5, 0.4974], ["N", 0.5, 0.8333, 0.4974], ["N", 0.5, 0.3333, 0.4974], ["N", 0.6667, 0.6667, 0.4974], ["N", 0.8333, 1.0, 0.4974], ["N", 0.6667, 0.1667, 0.4974], ["N", 0.8333, 0.5, 0.4974], ["N", 0.0, 0.8333, 0.4974], ["N", 1.0, 0.3333, 0.4974], ["Ga", 0.1667, 0.6667, 0.4536], ["Ga", 0.3333, 1.0, 0.4536], ["Ga", 0.1667, 0.1667, 0.4536], ["Ga", 0.3333, 0.5, 0.4536], ["Ga", 0.5, 0.8333, 0.4536], ["Ga", 0.5, 0.3333, 0.4536], ["Ga", 0.6667, 0.6667, 0.4536], ["Ga", 0.8333, 1.0, 0.4536], ["Ga", 0.6667, 0.1667, 0.4536], ["Ga", 0.8333, 0.5, 0.4536], ["Ga", 0.0, 0.8333, 0.4536], ["Ga", 1.0, 0.3333, 0.4536], ["N", 0.0, 0.5, 0.4392], ["N", 0.1667, 0.8333, 0.4392], ["N", 0.0, 0.0, 0.4392], ["N", 0.1667, 0.3333, 0.4392], ["N", 0.3333, 0.6667, 0.4392], ["N", 0.3333, 0.1667, 0.4392], ["N", 0.5, 0.5, 0.4392], ["N", 0.6667, 0.8333, 0.4392], ["N", 0.5, 0.0, 0.4392], ["N", 0.6667, 0.3333, 0.4392], ["N", 0.8333, 0.6667, 0.4392], ["N", 0.8333, 0.1667, 0.4392], ["Ga", 0.0, 0.5, 0.3954], ["Ga", 0.1667, 0.8333, 0.3954], ["Ga", 0.0, 0.0, 0.3954], ["Ga", 0.1667, 0.3333, 0.3954], ["Ga", 0.3333, 0.6667, 0.3954], ["Ga", 0.3333, 0.1667, 0.3954], ["Ga", 0.5, 0.5, 0.3954], ["Ga", 0.6667, 0.8333, 0.3954], ["Ga", 0.5, 0.0, 0.3954], ["Ga", 0.6667, 0.3333, 0.3954], ["Ga", 0.8333, 0.6667, 0.3954], ["Ga", 0.8333, 0.1667, 0.3954], ["N", 0.1667, 0.6667, 0.3811], ["N", 0.3333, 1.0, 0.3811], ["N", 0.1667, 0.1667, 0.3811], ["N", 0.3333, 0.5, 0.3811], ["N", 0.5, 0.8333, 0.3811], ["N", 0.5, 0.3333, 0.3811], ["N", 0.6667, 0.6667, 0.3811], ["N", 0.8333, 1.0, 0.3811], ["N", 0.6667, 0.1667, 0.3811], ["N", 0.8333, 0.5, 0.3811], ["N", 0.0, 0.8333, 0.3811], ["N", 1.0, 0.3333, 0.3811], ["H", 0.3333, 1.0, 0.3583], ["H", 0.1667, 0.1667, 0.3583], ["H", 0.3333, 0.5, 0.3583], ["H", 0.5, 0.8333, 0.3583], ["H", 0.6667, 0.6667, 0.3583], ["H", 0.6667, 0.1667, 0.3583], ["H", 0.8333, 0.5, 0.3583], ["H", 0.0, 0.8333, 0.3583], ["H", 1.0, 0.3333, 0.3583], ["Ga", 0.9926, 0.4962, 0.9985], ["Ga", 0.1653, 0.83, 0.0007], ["Ga", 0.0025, 0.0004, 0.9977], ["Ga", 0.1653, 0.3324, 0.0027], ["Ga", 0.332, 0.667, 0.0036], ["Ga", 0.331, 0.1666, 0.999], ["Ga", 0.4966, 0.4939, 0.0003], ["Ga", 0.6638, 0.8311, 0.0017], ["Ga", 0.4984, 0.9962, 0.9982], ["Ga", 0.662, 0.3293, 0.9992], ["Ga", 0.83, 0.6632, 0.9993], ["Ga", 0.8318, 0.1647, 0.0016], ["N", 0.1593, 0.6616, 0.015], ["N", 0.3315, 0.9999, 0.0133], ["N", 0.1645, 0.1642, 0.0144], ["N", 0.334, 0.499, 0.015], ["N", 0.5002, 0.8328, 0.0155], ["N", 0.4968, 0.3296, 0.0146], ["N", 0.6638, 0.6629, 0.0138], ["N", 0.8347, 0.9982, 0.0137], ["N", 0.6637, 0.1628, 0.0141], ["N", 0.8288, 0.4978, 0.0138], ["N", 0.9973, 0.8316, 0.0131], ["N", 0.9974, 0.3324, 0.0147], ["Ga", 0.1647, 0.6657, 0.0585], ["Ga", 0.3336, 0.0005, 0.0575], ["Ga", 0.1666, 0.1656, 0.0581], ["Ga", 0.3342, 0.4999, 0.0587], ["Ga", 0.5006, 0.8343, 0.0587], ["Ga", 0.4997, 0.3326, 0.0581], ["Ga", 0.6665, 0.6658, 0.058], ["Ga", 0.8343, 0.0, 0.058], ["Ga", 0.6657, 0.1659, 0.0579], ["Ga", 0.8329, 0.4997, 0.0577], ["Ga", 0.9996, 0.8333, 0.0576], ["Ga", 0.9995, 0.3338, 0.0584], ["N", 0.0, 0.5, 0.0724], ["N", 0.1667, 0.8333, 0.0724], ["N", 0.0, 0.0, 0.0724], ["N", 0.1667, 0.3333, 0.0724], ["N", 0.3333, 0.6667, 0.0724], ["N", 0.3333, 0.1667, 0.0724], ["N", 0.5, 0.5, 0.0724], ["N", 0.6667, 0.8333, 0.0724], ["N", 0.5, 0.0, 0.0724], ["N", 0.6667, 0.3333, 0.0724], ["N", 0.8333, 0.6667, 0.0724], ["N", 0.8333, 0.1667, 0.0724], ["Ga", 0.0, 0.5, 0.1163], ["Ga", 0.1667, 0.8333, 0.1163], ["Ga", 0.0, 0.0, 0.1163], ["Ga", 0.1667, 0.3333, 0.1163], ["Ga", 0.3333, 0.6667, 0.1163], ["Ga", 0.3333, 0.1667, 0.1163], ["Ga", 0.5, 0.5, 0.1163], ["Ga", 0.6667, 0.8333, 0.1163], ["Ga", 0.5, 0.0, 0.1163], ["Ga", 0.6667, 0.3333, 0.1163], ["Ga", 0.8333, 0.6667, 0.1163], ["Ga", 0.8333, 0.1667, 0.1163], ["N", 0.1667, 0.6667, 0.1306], ["N", 0.3333, 1.0, 0.1306], ["N", 0.1667, 0.1667, 0.1306], ["N", 0.3333, 0.5, 0.1306], ["N", 0.5, 0.8333, 0.1306], ["N", 0.5, 0.3333, 0.1306], ["N", 0.6667, 0.6667, 0.1306], ["N", 0.8333, 1.0, 0.1306], ["N", 0.6667, 0.1667, 0.1306], ["N", 0.8333, 0.5, 0.1306], ["N", 0.0, 0.8333, 0.1306], ["N", 1.0, 0.3333, 0.1306], ["Ga", 0.1667, 0.6667, 0.1744], ["Ga", 0.3333, 1.0, 0.1744], ["Ga", 0.1667, 0.1667, 0.1744], ["Ga", 0.3333, 0.5, 0.1744], ["Ga", 0.5, 0.8333, 0.1744], ["Ga", 0.5, 0.3333, 0.1744], ["Ga", 0.6667, 0.6667, 0.1744], ["Ga", 0.8333, 1.0, 0.1744], ["Ga", 0.6667, 0.1667, 0.1744], ["Ga", 0.8333, 0.5, 0.1744], ["Ga", 0.0, 0.8333, 0.1744], ["Ga", 1.0, 0.3333, 0.1744], ["N", 0.0, 0.5, 0.1887], ["N", 0.1667, 0.8333, 0.1887], ["N", 0.0, 0.0, 0.1887], ["N", 0.1667, 0.3333, 0.1887], ["N", 0.3333, 0.6667, 0.1887], ["N", 0.3333, 0.1667, 0.1887], ["N", 0.5, 0.5, 0.1887], ["N", 0.6667, 0.8333, 0.1887], ["N", 0.5, 0.0, 0.1887], ["N", 0.6667, 0.3333, 0.1887], ["N", 0.8333, 0.6667, 0.1887], ["N", 0.8333, 0.1667, 0.1887], ["Ga", 0.0, 0.5, 0.2325], ["Ga", 0.1667, 0.8333, 0.2325], ["Ga", 0.0, 0.0, 0.2325], ["Ga", 0.1667, 0.3333, 0.2325], ["Ga", 0.3333, 0.6667, 0.2325], ["Ga", 0.3333, 0.1667, 0.2325], ["Ga", 0.5, 0.5, 0.2325], ["Ga", 0.6667, 0.8333, 0.2325], ["Ga", 0.5, 0.0, 0.2325], ["Ga", 0.6667, 0.3333, 0.2325], ["Ga", 0.8333, 0.6667, 0.2325], ["Ga", 0.8333, 0.1667, 0.2325], ["N", 0.1667, 0.6667, 0.2468], ["N", 0.3333, 1.0, 0.2468], ["N", 0.1667, 0.1667, 0.2468], ["N", 0.3333, 0.5, 0.2468], ["N", 0.5, 0.8333, 0.2468], ["N", 0.5, 0.3333, 0.2468], ["N", 0.6667, 0.6667, 0.2468], ["N", 0.8333, 1.0, 0.2468], ["N", 0.6667, 0.1667, 0.2468], ["N", 0.8333, 0.5, 0.2468], ["N", 0.0, 0.8333, 0.2468], ["N", 1.0, 0.3333, 0.2468], ["H", 0.3333, 1.0, 0.2697], ["H", 0.1667, 0.1667, 0.2697], ["H", 0.3333, 0.5, 0.2697], ["H", 0.5, 0.8333, 0.2697], ["H", 0.6667, 0.6667, 0.2697], ["H", 0.6667, 0.1667, 0.2697], ["H", 0.8333, 0.5, 0.2697], ["H", 0.0, 0.8333, 0.2697], ["H", 1.0, 0.3333, 0.2697], ["O", 0.3137, 0.6715, 0.9628], ["N", 0.4688, 0.9386, 0.8639], ["Hf", 0.8082, 0.308, 0.9361], ["Al", 0.6576, 0.6665, 0.6889], ["O", 0.759, 0.839, 0.7671], ["N", 0.1482, 0.2374, 0.8459], ["Hf", 0.786, 0.6629, 0.7551], ["Hf", 0.4749, 0.9924, 0.7551], ["Hf", 0.3173, 0.5589, 0.8808], ["Hf", 0.0053, 0.1775, 0.6871], ["Al", 0.5821, 0.5633, 0.8738], ["O", 0.822, 0.8263, 0.9111], ["Hf", 0.2984, 0.6808, 0.8078], ["O", 0.7899, 0.6337, 0.6677], ["O", 0.6221, 0.494, 0.9058], ["N", 0.5276, 0.679, 0.8965], ["N", 0.6506, 0.3133, 0.9573], ["N", 0.9598, 0.7976, 0.8222], ["O", 0.1631, 0.8196, 0.9581], ["O", 0.7714, 0.4571, 0.8454], ["O", 0.2337, 0.4867, 0.795], ["Hf", 0.8218, 0.9947, 0.934], ["O", 0.2032, 0.0259, 0.7217], ["O", 0.9913, 0.6146, 0.7229], ["Al", 0.7969, 0.6038, 0.8266], ["Al", 0.7329, 0.3125, 0.8667], ["Hf", 0.4577, 0.0549, 0.8253], ["O", 0.3273, 0.1986, 0.9572], ["O", 0.238, 0.6316, 0.8507], ["N", 0.2531, 0.6801, 0.9086], ["O", 0.4755, 0.3183, 0.775], ["N", 0.9652, 0.0804, 0.7271], ["O", 0.175, 0.3477, 0.9608], ["Hf", 0.2992, 0.1826, 0.7555], ["Hf", 0.169, 0.2074, 0.9311], ["Hf", 0.6806, 0.1651, 0.6951], ["O", 0.9936, 0.8182, 0.7561], ["O", 0.3552, 0.1735, 0.6683], ["N", 0.0649, 0.8275, 0.8913], ["Hf", 0.1156, 0.8318, 0.7926], ["Hf", 0.5034, 0.3367, 0.6966], ["Al", 0.7792, 0.1878, 0.8087], ["N", 0.167, 0.3885, 0.903], ["O", 0.8672, 0.3229, 0.8915], ["O", 0.9352, 0.2786, 0.8329], ["O", 0.9816, 0.1095, 0.904], ["O", 0.8127, 0.3375, 0.7247], ["N", 0.6094, 0.1487, 0.7843], ["Hf", 0.9187, 0.8492, 0.8649], ["Hf", 0.7209, 0.8143, 0.8125], ["O", 0.6673, 0.1744, 0.8405], ["O", 0.5307, 0.7544, 0.8293], ["Hf", 0.3205, 0.4958, 0.7015], ["N", 0.8404, 0.1756, 0.6704], ["N", 0.015, 0.0102, 0.9538], ["O", 0.5111, 0.4888, 0.9577], ["O", 0.1746, 0.8367, 0.6709], ["Hf", 0.5184, 0.8298, 0.6949], ["Hf", 0.338, 0.0082, 0.6919], ["O", 0.2561, 0.8544, 0.8272], ["Hf", 0.827, 0.5016, 0.6934], ["N", 0.7308, 0.6856, 0.8533], ["N", 0.4943, 0.1684, 0.724], ["N", 0.3246, 0.6574, 0.6736], ["Hf", 0.0092, 0.2528, 0.8729], ["Hf", 0.9948, 0.9244, 0.7154], ["Hf", 0.1614, 0.5117, 0.9391], ["O", 0.8296, 0.678, 0.9563], ["O", 0.0033, 0.5337, 0.6684], ["O", 0.179, 0.3444, 0.6702], ["O", 0.1192, 0.6518, 0.7843], ["Hf", 0.5053, 0.3142, 0.9308], ["Hf", 0.9861, 0.4638, 0.7558], ["O", 0.8285, 0.497, 0.7732], ["O", 0.4773, 0.9608, 0.9586], ["O", 0.4307, 0.8422, 0.7837], ["O", 0.1622, 0.507, 0.7241], ["Hf", 0.6052, 0.8626, 0.8703], ["N", 0.6382, 0.9982, 0.7284], ["N", 0.5079, 0.0003, 0.6716], ["O", 0.8303, 0.1581, 0.9581], ["O", 0.6707, 0.0065, 0.9067], ["O", 0.7635, 0.0182, 0.8016], ["N", 0.6666, 0.4879, 0.7235], ["O", 0.3288, 0.8459, 0.7201], ["O", 0.3904, 0.1682, 0.8432], ["Hf", 0.0073, 0.829, 0.935], ["O", 0.4983, 0.498, 0.6713], ["O", 0.805, 0.9506, 0.8539], ["N", 0.9754, 0.4699, 0.9555], ["O", 0.8008, 0.7609, 0.715], ["O", 0.3495, 0.9537, 0.9117], ["Al", 0.3153, 0.2608, 0.86], ["O", 0.3352, 0.3305, 0.7208], ["Hf", 0.243, 0.8122, 0.8767], ["Hf", 0.6413, 0.3235, 0.7588], ["Al", 0.5255, 0.0422, 0.8998], ["O", 0.3027, 0.0114, 0.7784], ["O", 0.0099, 0.0097, 0.6711], ["Hf", 0.0974, 0.2905, 0.8043], ["O", 0.1505, 0.1758, 0.7795], ["O", 0.676, 0.8282, 0.9592], ["O", 0.5057, 0.6526, 0.7161], ["O", 0.4156, 0.4493, 0.86], ["O", 0.3203, 0.2368, 0.9008], ["O", 0.6015, 0.2295, 0.899], ["N", 0.9226, 0.269, 0.7747], ["Al", 0.3234, 0.827, 0.9417], ["Hf", 0.1656, 0.6696, 0.6965], ["N", 0.6531, 0.8117, 0.6693], ["Hf", 0.8057, 0.0435, 0.7562], ["Hf", 0.6464, 0.6593, 0.9339], ["N", 0.6655, 0.328, 0.6715], ["O", 0.696, 0.6191, 0.7962]]}, "structure_after_r2scan": {"lattice_angstrom": [[9.567, 5.524, 0.0], [-9.567, 5.524, 0.0], [0.0, 0.0, 44.682]], "sites_fractional": [["Ga", 0.003, 0.5046, 0.6272], ["Ga", 0.1681, 0.8341, 0.6279], ["Ga", 0.0002, 0.9995, 0.6281], ["Ga", 0.1728, 0.3408, 0.6272], ["Ga", 0.3374, 0.6704, 0.6306], ["Ga", 0.3373, 0.1707, 0.6267], ["Ga", 0.5032, 0.5041, 0.6278], ["Ga", 0.6689, 0.8354, 0.6287], ["Ga", 0.5047, 0.0018, 0.6292], ["Ga", 0.6683, 0.3331, 0.629], ["Ga", 0.8287, 0.6639, 0.6268], ["Ga", 0.8344, 0.1691, 0.6281], ["N", 0.1713, 0.6703, 0.6138], ["N", 0.3348, 0.0014, 0.6141], ["N", 0.1679, 0.169, 0.6143], ["N", 0.3377, 0.5051, 0.614], ["N", 0.5005, 0.8348, 0.6137], ["N", 0.5035, 0.3376, 0.6136], ["N", 0.6664, 0.6677, 0.6125], ["N", 0.8368, 0.0026, 0.6136], ["N", 0.6683, 0.1683, 0.6133], ["N", 0.8343, 0.4997, 0.6132], ["N", 0.0, 0.8329, 0.6148], ["N", 0.0042, 0.3378, 0.6138], ["Ga", 0.1681, 0.6672, 0.5702], ["Ga", 0.3342, 0.9999, 0.5702], ["Ga", 0.1666, 0.1669, 0.5701], ["Ga", 0.3344, 0.5016, 0.5701], ["Ga", 0.4997, 0.8334, 0.5705], ["Ga", 0.5013, 0.3346, 0.57], ["Ga", 0.6662, 0.667, 0.5696], ["Ga", 0.8332, 0.0, 0.5701], ["Ga", 0.6665, 0.1666, 0.57], ["Ga", 0.833, 0.4994, 0.5698], ["Ga", 1.0, 0.8332, 0.5701], ["Ga", 0.0002, 0.3337, 0.57], ["N", 0.0, 0.5, 0.5555], ["N", 0.1667, 0.8333, 0.5555], ["N", 0.0, 0.0, 0.5555], ["N", 0.1667, 0.3333, 0.5555], ["N", 0.3333, 0.6667, 0.5555], ["N", 0.3333, 0.1667, 0.5555], ["N", 0.5, 0.5, 0.5555], ["N", 0.6667, 0.8333, 0.5555], ["N", 0.5, 0.0, 0.5555], ["N", 0.6667, 0.3333, 0.5555], ["N", 0.8333, 0.6667, 0.5555], ["N", 0.8333, 0.1667, 0.5555], ["Ga", 0.0, 0.5, 0.5117], ["Ga", 0.1667, 0.8333, 0.5117], ["Ga", 0.0, 0.0, 0.5117], ["Ga", 0.1667, 0.3333, 0.5117], ["Ga", 0.3333, 0.6667, 0.5117], ["Ga", 0.3333, 0.1667, 0.5117], ["Ga", 0.5, 0.5, 0.5117], ["Ga", 0.6667, 0.8333, 0.5117], ["Ga", 0.5, 0.0, 0.5117], ["Ga", 0.6667, 0.3333, 0.5117], ["Ga", 0.8333, 0.6667, 0.5117], ["Ga", 0.8333, 0.1667, 0.5117], ["N", 0.1667, 0.6667, 0.4974], ["N", 0.3333, 1.0, 0.4974], ["N", 0.1667, 0.1667, 0.4974], ["N", 0.3333, 0.5, 0.4974], ["N", 0.5, 0.8333, 0.4974], ["N", 0.5, 0.3333, 0.4974], ["N", 0.6667, 0.6667, 0.4974], ["N", 0.8333, 1.0, 0.4974], ["N", 0.6667, 0.1667, 0.4974], ["N", 0.8333, 0.5, 0.4974], ["N", 0.0, 0.8333, 0.4974], ["N", 1.0, 0.3333, 0.4974], ["Ga", 0.1667, 0.6667, 0.4536], ["Ga", 0.3333, 1.0, 0.4536], ["Ga", 0.1667, 0.1667, 0.4536], ["Ga", 0.3333, 0.5, 0.4536], ["Ga", 0.5, 0.8333, 0.4536], ["Ga", 0.5, 0.3333, 0.4536], ["Ga", 0.6667, 0.6667, 0.4536], ["Ga", 0.8333, 1.0, 0.4536], ["Ga", 0.6667, 0.1667, 0.4536], ["Ga", 0.8333, 0.5, 0.4536], ["Ga", 0.0, 0.8333, 0.4536], ["Ga", 1.0, 0.3333, 0.4536], ["N", 0.0, 0.5, 0.4392], ["N", 0.1667, 0.8333, 0.4392], ["N", 0.0, 0.0, 0.4392], ["N", 0.1667, 0.3333, 0.4392], ["N", 0.3333, 0.6667, 0.4392], ["N", 0.3333, 0.1667, 0.4392], ["N", 0.5, 0.5, 0.4392], ["N", 0.6667, 0.8333, 0.4392], ["N", 0.5, 0.0, 0.4392], ["N", 0.6667, 0.3333, 0.4392], ["N", 0.8333, 0.6667, 0.4392], ["N", 0.8333, 0.1667, 0.4392], ["Ga", 0.0, 0.5, 0.3954], ["Ga", 0.1667, 0.8333, 0.3954], ["Ga", 0.0, 0.0, 0.3954], ["Ga", 0.1667, 0.3333, 0.3954], ["Ga", 0.3333, 0.6667, 0.3954], ["Ga", 0.3333, 0.1667, 0.3954], ["Ga", 0.5, 0.5, 0.3954], ["Ga", 0.6667, 0.8333, 0.3954], ["Ga", 0.5, 0.0, 0.3954], ["Ga", 0.6667, 0.3333, 0.3954], ["Ga", 0.8333, 0.6667, 0.3954], ["Ga", 0.8333, 0.1667, 0.3954], ["N", 0.1667, 0.6667, 0.3811], ["N", 0.3333, 1.0, 0.3811], ["N", 0.1667, 0.1667, 0.3811], ["N", 0.3333, 0.5, 0.3811], ["N", 0.5, 0.8333, 0.3811], ["N", 0.5, 0.3333, 0.3811], ["N", 0.6667, 0.6667, 0.3811], ["N", 0.8333, 1.0, 0.3811], ["N", 0.6667, 0.1667, 0.3811], ["N", 0.8333, 0.5, 0.3811], ["N", 0.0, 0.8333, 0.3811], ["N", 1.0, 0.3333, 0.3811], ["H", 0.3333, 1.0, 0.3583], ["H", 0.1667, 0.1667, 0.3583], ["H", 0.3333, 0.5, 0.3583], ["H", 0.5, 0.8333, 0.3583], ["H", 0.6667, 0.6667, 0.3583], ["H", 0.6667, 0.1667, 0.3583], ["H", 0.8333, 0.5, 0.3583], ["H", 0.0, 0.8333, 0.3583], ["H", 1.0, 0.3333, 0.3583], ["Ga", 0.9924, 0.496, 0.9981], ["Ga", 0.1662, 0.8305, 0.0004], ["Ga", 0.0034, 0.0013, 0.9975], ["Ga", 0.1657, 0.333, 0.0024], ["Ga", 0.3323, 0.667, 0.0032], ["Ga", 0.3315, 0.1679, 0.9987], ["Ga", 0.4976, 0.4947, 0.0], ["Ga", 0.6641, 0.8316, 0.0014], ["Ga", 0.4983, 0.9961, 0.9983], ["Ga", 0.6622, 0.329, 0.9988], ["Ga", 0.8305, 0.6636, 0.9991], ["Ga", 0.832, 0.165, 0.0012], ["N", 0.1598, 0.6619, 0.0149], ["N", 0.3317, 0.0009, 0.0133], ["N", 0.1654, 0.1655, 0.0144], ["N", 0.3346, 0.4993, 0.0149], ["N", 0.5004, 0.8323, 0.0156], ["N", 0.4976, 0.3303, 0.0145], ["N", 0.6645, 0.6636, 0.0139], ["N", 0.835, 0.9986, 0.0136], ["N", 0.6642, 0.1627, 0.0141], ["N", 0.829, 0.4979, 0.0137], ["N", 0.9982, 0.8321, 0.0131], ["N", 0.9976, 0.3324, 0.0146], ["Ga", 0.1646, 0.6657, 0.0582], ["Ga", 0.3336, 0.0007, 0.0573], ["Ga", 0.1666, 0.1658, 0.058], ["Ga", 0.3342, 0.5, 0.0585], ["Ga", 0.5005, 0.8342, 0.0586], ["Ga", 0.4997, 0.3326, 0.0579], ["Ga", 0.6665, 0.6659, 0.0579], ["Ga", 0.8344, 0.0001, 0.0578], ["Ga", 0.6658, 0.166, 0.0577], ["Ga", 0.8329, 0.4997, 0.0575], ["Ga", 0.9996, 0.8333, 0.0574], ["Ga", 0.9995, 0.3338, 0.0582], ["N", 0.0, 0.5, 0.0724], ["N", 0.1667, 0.8333, 0.0724], ["N", 0.0, 0.0, 0.0724], ["N", 0.1667, 0.3333, 0.0724], ["N", 0.3333, 0.6667, 0.0724], ["N", 0.3333, 0.1667, 0.0724], ["N", 0.5, 0.5, 0.0724], ["N", 0.6667, 0.8333, 0.0724], ["N", 0.5, 0.0, 0.0724], ["N", 0.6667, 0.3333, 0.0724], ["N", 0.8333, 0.6667, 0.0724], ["N", 0.8333, 0.1667, 0.0724], ["Ga", 0.0, 0.5, 0.1163], ["Ga", 0.1667, 0.8333, 0.1163], ["Ga", 0.0, 0.0, 0.1163], ["Ga", 0.1667, 0.3333, 0.1163], ["Ga", 0.3333, 0.6667, 0.1163], ["Ga", 0.3333, 0.1667, 0.1163], ["Ga", 0.5, 0.5, 0.1163], ["Ga", 0.6667, 0.8333, 0.1163], ["Ga", 0.5, 0.0, 0.1163], ["Ga", 0.6667, 0.3333, 0.1163], ["Ga", 0.8333, 0.6667, 0.1163], ["Ga", 0.8333, 0.1667, 0.1163], ["N", 0.1667, 0.6667, 0.1306], ["N", 0.3333, 1.0, 0.1306], ["N", 0.1667, 0.1667, 0.1306], ["N", 0.3333, 0.5, 0.1306], ["N", 0.5, 0.8333, 0.1306], ["N", 0.5, 0.3333, 0.1306], ["N", 0.6667, 0.6667, 0.1306], ["N", 0.8333, 1.0, 0.1306], ["N", 0.6667, 0.1667, 0.1306], ["N", 0.8333, 0.5, 0.1306], ["N", 0.0, 0.8333, 0.1306], ["N", 1.0, 0.3333, 0.1306], ["Ga", 0.1667, 0.6667, 0.1744], ["Ga", 0.3333, 1.0, 0.1744], ["Ga", 0.1667, 0.1667, 0.1744], ["Ga", 0.3333, 0.5, 0.1744], ["Ga", 0.5, 0.8333, 0.1744], ["Ga", 0.5, 0.3333, 0.1744], ["Ga", 0.6667, 0.6667, 0.1744], ["Ga", 0.8333, 1.0, 0.1744], ["Ga", 0.6667, 0.1667, 0.1744], ["Ga", 0.8333, 0.5, 0.1744], ["Ga", 0.0, 0.8333, 0.1744], ["Ga", 1.0, 0.3333, 0.1744], ["N", 0.0, 0.5, 0.1887], ["N", 0.1667, 0.8333, 0.1887], ["N", 0.0, 0.0, 0.1887], ["N", 0.1667, 0.3333, 0.1887], ["N", 0.3333, 0.6667, 0.1887], ["N", 0.3333, 0.1667, 0.1887], ["N", 0.5, 0.5, 0.1887], ["N", 0.6667, 0.8333, 0.1887], ["N", 0.5, 0.0, 0.1887], ["N", 0.6667, 0.3333, 0.1887], ["N", 0.8333, 0.6667, 0.1887], ["N", 0.8333, 0.1667, 0.1887], ["Ga", 0.0, 0.5, 0.2325], ["Ga", 0.1667, 0.8333, 0.2325], ["Ga", 0.0, 0.0, 0.2325], ["Ga", 0.1667, 0.3333, 0.2325], ["Ga", 0.3333, 0.6667, 0.2325], ["Ga", 0.3333, 0.1667, 0.2325], ["Ga", 0.5, 0.5, 0.2325], ["Ga", 0.6667, 0.8333, 0.2325], ["Ga", 0.5, 0.0, 0.2325], ["Ga", 0.6667, 0.3333, 0.2325], ["Ga", 0.8333, 0.6667, 0.2325], ["Ga", 0.8333, 0.1667, 0.2325], ["N", 0.1667, 0.6667, 0.2468], ["N", 0.3333, 1.0, 0.2468], ["N", 0.1667, 0.1667, 0.2468], ["N", 0.3333, 0.5, 0.2468], ["N", 0.5, 0.8333, 0.2468], ["N", 0.5, 0.3333, 0.2468], ["N", 0.6667, 0.6667, 0.2468], ["N", 0.8333, 1.0, 0.2468], ["N", 0.6667, 0.1667, 0.2468], ["N", 0.8333, 0.5, 0.2468], ["N", 0.0, 0.8333, 0.2468], ["N", 1.0, 0.3333, 0.2468], ["H", 0.3333, 1.0, 0.2697], ["H", 0.1667, 0.1667, 0.2697], ["H", 0.3333, 0.5, 0.2697], ["H", 0.5, 0.8333, 0.2697], ["H", 0.6667, 0.6667, 0.2697], ["H", 0.6667, 0.1667, 0.2697], ["H", 0.8333, 0.5, 0.2697], ["H", 0.0, 0.8333, 0.2697], ["H", 1.0, 0.3333, 0.2697], ["O", 0.3116, 0.6684, 0.9627], ["N", 0.4694, 0.9376, 0.8631], ["Hf", 0.8054, 0.3053, 0.9354], ["Al", 0.6615, 0.6691, 0.6891], ["O", 0.7643, 0.8454, 0.7666], ["N", 0.1503, 0.2397, 0.8457], ["Hf", 0.7906, 0.6681, 0.7551], ["Hf", 0.4794, 0.9994, 0.7549], ["Hf", 0.3173, 0.5589, 0.8804], ["Hf", 0.0099, 0.1823, 0.6871], ["Al", 0.5832, 0.5652, 0.8736], ["O", 0.823, 0.8264, 0.9114], ["Hf", 0.3, 0.6881, 0.8083], ["O", 0.7923, 0.6363, 0.6674], ["O", 0.6234, 0.4958, 0.9058], ["N", 0.5274, 0.6795, 0.8964], ["N", 0.6484, 0.3093, 0.9572], ["N", 0.959, 0.8019, 0.8219], ["O", 0.163, 0.82, 0.958], ["O", 0.7725, 0.4595, 0.845], ["O", 0.2369, 0.4939, 0.7951], ["Hf", 0.8215, 0.9949, 0.9335], ["O", 0.2075, 0.0311, 0.7217], ["O", 0.9951, 0.6209, 0.7228], ["Al", 0.7974, 0.6074, 0.8266], ["Al", 0.7354, 0.3144, 0.8659], ["Hf", 0.4592, 0.0539, 0.8243], ["O", 0.3282, 0.2021, 0.9573], ["O", 0.2387, 0.6338, 0.8506], ["N", 0.2518, 0.6795, 0.9083], ["O", 0.4791, 0.3244, 0.7749], ["N", 0.9688, 0.0849, 0.7268], ["O", 0.1734, 0.3479, 0.9608], ["Hf", 0.3032, 0.1884, 0.7557], ["Hf", 0.1699, 0.2093, 0.9307], ["Hf", 0.6866, 0.1702, 0.6951], ["O", 0.9978, 0.8244, 0.7562], ["O", 0.3592, 0.1765, 0.6682], ["N", 0.0666, 0.8319, 0.8917], ["Hf", 0.1185, 0.8391, 0.7929], ["Hf", 0.5067, 0.3415, 0.6967], ["Al", 0.7831, 0.1933, 0.8082], ["N", 0.1674, 0.3876, 0.9029], ["O", 0.8684, 0.3248, 0.8911], ["O", 0.9377, 0.2816, 0.8327], ["O", 0.9827, 0.1086, 0.9039], ["O", 0.8177, 0.3437, 0.7245], ["N", 0.6149, 0.1566, 0.7837], ["Hf", 0.9215, 0.8537, 0.8649], ["Hf", 0.7261, 0.8202, 0.8119], ["O", 0.669, 0.1749, 0.8401], ["O", 0.5344, 0.7564, 0.8291], ["Hf", 0.3237, 0.4995, 0.7017], ["N", 0.8444, 0.1789, 0.6703], ["N", 0.0153, 0.0117, 0.954], ["O", 0.5133, 0.4905, 0.9579], ["O", 0.1775, 0.8414, 0.671], ["Hf", 0.5234, 0.8336, 0.695], ["Hf", 0.3414, 0.0126, 0.6921], ["O", 0.252, 0.8556, 0.8282], ["Hf", 0.8318, 0.5069, 0.6934], ["N", 0.7332, 0.6893, 0.8537], ["N", 0.496, 0.1726, 0.7244], ["N", 0.328, 0.6617, 0.6737], ["Hf", 0.0084, 0.2502, 0.8722], ["Hf", 0.9996, 0.9289, 0.7156], ["Hf", 0.1591, 0.5108, 0.9385], ["O", 0.8295, 0.6773, 0.9566], ["O", 0.0073, 0.5398, 0.6682], ["O", 0.1835, 0.349, 0.6699], ["O", 0.1242, 0.6603, 0.7839], ["Hf", 0.5054, 0.3149, 0.9302], ["Hf", 0.9913, 0.4706, 0.7558], ["O", 0.833, 0.5045, 0.773], ["O", 0.4753, 0.9557, 0.9592], ["O", 0.4353, 0.8637, 0.7877], ["O", 0.1661, 0.512, 0.7242], ["Hf", 0.6068, 0.8629, 0.8695], ["N", 0.6409, 0.0034, 0.7285], ["N", 0.5117, 0.0039, 0.6719], ["O", 0.8286, 0.1569, 0.9581], ["O", 0.6717, 0.009, 0.9064], ["O", 0.768, 0.0236, 0.8014], ["N", 0.6691, 0.4925, 0.7231], ["O", 0.3326, 0.8505, 0.7204], ["O", 0.3903, 0.1659, 0.8429], ["Hf", 0.0063, 0.8293, 0.935], ["O", 0.501, 0.5019, 0.6711], ["O", 0.8093, 0.9566, 0.8541], ["N", 0.9718, 0.466, 0.9553], ["O", 0.8064, 0.7645, 0.7146], ["O", 0.3529, 0.954, 0.9115], ["Al", 0.3175, 0.2614, 0.8596], ["O", 0.3377, 0.3349, 0.7207], ["Hf", 0.2429, 0.8136, 0.8766], ["Hf", 0.645, 0.3304, 0.7591], ["Al", 0.5267, 0.0436, 0.8984], ["O", 0.3048, 0.0183, 0.7789], ["O", 0.013, 0.015, 0.6709], ["Hf", 0.1018, 0.2973, 0.804], ["O", 0.1545, 0.1821, 0.7796], ["O", 0.6777, 0.8291, 0.9593], ["O", 0.509, 0.6563, 0.7162], ["O", 0.4174, 0.4499, 0.86], ["O", 0.3214, 0.2364, 0.9005], ["O", 0.6034, 0.2314, 0.8985], ["N", 0.9279, 0.2755, 0.7745], ["Al", 0.3231, 0.8254, 0.9413], ["Hf", 0.1698, 0.6752, 0.6968], ["N", 0.6577, 0.8151, 0.6695], ["Hf", 0.8097, 0.0485, 0.756], ["Hf", 0.646, 0.66, 0.9335], ["N", 0.6695, 0.3315, 0.6717], ["O", 0.6988, 0.6249, 0.7961]]}, "definitions": "The barrier for holes is the channel's valence edge less the insulator's, and that for electrons is the insulator's conduction edge less the channel's. By our own rule, the glass's valence edge passes over one filled level for every 20 anions, which in oxides usually puts it 0.2 to 0.7 eV under the highest, and with nitrogen can put it further. Its conduction edge passes over up to as many empty levels that are spread over fewer than ten atoms.", "run_times": ["r²SCAN and HSE06 on the channel's crystal (4 atoms): 11 s on 16 vCPUs (Intel Xeon).", "melt, quench and vibrations of the glass with PET-MAD, 6 runs (106 atoms): 945 to 2,847 s each on 4 vCPUs (AMD EPYC, Intel Xeon).", "r²SCAN relaxation of the glass in the DFT code, 6 runs (106 atoms): 215 to 670 s each on 16 vCPUs (AMD EPYC, Intel Xeon).", "levels of the glass in the DFT code, once with HSE06 and twice with dielectric-dependent PBE0, 6 runs (106 atoms): 436 to 1,176 s each on 16 vCPUs (AMD EPYC, Intel Xeon).", "melt and quench of the insulator on the channel with PET-MAD, 10 runs (282 atoms): 505 to 1,475 s each on 16 vCPUs (AMD EPYC, Intel Xeon).", "r²SCAN relaxation of the stack in the DFT code, 10 runs (372 atoms): 505 to 1,311 s each on 16 vCPUs (Intel Xeon)."]}